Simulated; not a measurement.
{"formula": "FePd2", "space_group": "I4/mmm", "property": "Bader charges", "method": {"name": "r²SCAN, with Bader's analysis of the density", "program": "our DFT code", "known_error": "In our tests on over 100 crystals, our DFT code's and VASP's mean charges of an element differed by 0.01 e in the median, and by about 0.3 e at most, in perchlorates, where our DFT code's match a calculation with all the electrons."}, "notes": ["A Bader charge is not an oxidation state: in a salt it's usually smaller, and in an alloy it also counts how the atoms share the space.", "Our own script averages the atoms' charges, and gives any maximum of the density on a bond between two like atoms of a non-metal or metalloid to those atoms.", "Electrons between the atoms, as in an electride, count as an atom's unless the density has a maximum there.", "The remaining notes are on the crystal's structure and ground state.", "r²SCAN can give a metal moments that are too large, or that the real one lacks, and can choose the wrong order."], "structure": {"cell": {"a": 2.745, "c": 11.269}, "sites": [["Fe", "2a", 0, 0, 0], ["Pd", "4e", 0, 0, 0.3418]], "relaxed_in": "r²SCAN", "starting_structure": "a calculated one from the Alexandria database"}, "values": {"mean_charges_e": {"Fe": 0.68, "Pd": -0.34}, "mean_basin_volumes_Å3": {"Fe": 10.7, "Pd": 15.9}}, "ground_state": {"method": "r²SCAN", "program": "our DFT code", "energy_above_hull_meV_per_atom": 0, "magnetic_order": "ferromagnetic"}, "run_times": {"this_property": ["Our DFT code, r²SCAN single point with Bader charges (3 atoms, 4,608 k-points, spin-polarised): 43 s on 4 vCPUs (AMD EPYC)."]}}